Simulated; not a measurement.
{"material": "amorphous Ta₇₀Y₁₇Ti₈Si₅ oxide", "family": "amorphous high-κ oxides", "design": {"base": "Ta", "second": "Y", "second_percent": 17, "third": "Si", "third_percent": 5, "fourth": "Ti", "fourth_percent": 8, "nitrogen": 0}, "nominal_atomic_percent": {"O": 69.37, "Si": 1.53, "Ta": 21.44, "Ti": 2.45, "Y": 5.21}, "method": "One cell of this glass, which learned potentials quenched from the melt and DFT then relaxed. One cell's values scatter about the glass's. Springs kept the hot anions from pairing. So fast a quench leaves more disorder than a real glass has, and the composition may really crystallise or unmix. VASP then calculated the cells in r²SCAN+rVV10 at one k-point, without spin. A cell counts as relaxed if no force is over 0.15 eV/Å. A learned potential proposes how the ions follow a strain or a field, and directions in which it slides are pinned. That can leave one cell's modulus a fifth too high. The moduli are Voigt's averages, an upper bound. Neighbours are counted within 1.32 times the cation's usual distance to its three nearest anions, and their means are over the cations. The mean bond length averages each kind of bond's median. The formation energy is from the elements' crystals and molecules, whose runs had their own cutoff and k-meshes, with no correction. The electrons' responses are plain r²SCAN's. The spectrum is of independent electrons on a finer mesh, with the empty bands raised by HSE06's shift. Tauc's line is fitted where α is 30,000 to 200,000 per cm, and no gap is given where it ends well below the cells' lowest transitions. The index is at 633 nm, from ε∞ in a finite field, with that spectrum's dispersion.", "check_against_measurements": {"summary": "Against measurements on dense films and bulk glasses of oxides and oxynitrides, this method's mean error, and its root-mean-square error in a change, were: density 1% low and 5% (45 cases); Young's modulus 18% low and 21% (29 cases); index 1% high and 3% (34 cases); dielectric constant κ 3% low and 37% (76 cases); Tauc gap 13% low and 23% (31 cases, and 1 with no value). Over amorphous materials of all sorts, they were 1% high and 2% for 50 bond lengths, and 1% high and 13% for 53 coordination numbers. No formation energy or thermal conductivity was compared.", "properties": {"density": {"bar": "met", "least_change_taken_as_resolved": "12%"}, "Young's modulus": {"bar": "missed, with an error in a change of 21% (23% among films), against a bar of 11% and 64% for predicting no change", "least_change_taken_as_resolved": "26%"}, "refractive index": {"bar": "missed, with an error in a change of 4.1% among films, against a bar of 3.5% and 19% for predicting no change", "least_change_taken_as_resolved": "7%"}, "dielectric constant κ": {"bar": "missed, with an error in a change of 37% (45% among films), against a bar of 15% and 90% for predicting no change", "least_change_taken_as_resolved": "57%"}, "Tauc gap": {"bar": "missed, with an error in a change of 23%, against a bar of 9% and 39% for predicting no change", "least_change_taken_as_resolved": "26%"}, "mean bond length": {"bar": "missed, with an error in a change of 2.7% among films, against a bar of 2% and 22% for predicting no change", "least_change_taken_as_resolved": "4%"}, "mean coordination number": {"bar": "missed, with an error in a change of 13% (15% among films), against a bar of 10% and 69% for predicting no change", "least_change_taken_as_resolved": "17%"}}}, "atoms_in_the_cell": {"O": 68, "Si": 2, "Ta": 21, "Ti": 2, "Y": 5}, "density_g_per_cm3": 6.884, "youngs_modulus_gpa": 100.147, "mean_coordination": 5.7, "mean_bond_length_angstrom": 2.017, "formation_energy_ev_per_atom": -3.168, "static_dielectric_constant": 16.44, "refractive_index": 2.064, "tauc_gap_ev": 4.457, "bulk_modulus_gpa": 85.268, "shear_modulus_gpa": 38.392, "electronic_dielectric_constant": 4.097, "hse06_gap_between_levels_at_gamma_ev": 4.698, "failures": [], "structure_from_the_learned_potential": {"cubic_cell_side_angstrom": 10.998, "positions_angstrom": {"O": [[4.428, 3.419, 8.132], [6.87, 0.35, 3.63], [7.153, 2.037, 8.543], [8.113, 4.108, 0.757], [6.263, 5.483, 2.219], [1.221, 6.629, 5.069], [2.614, 8.022, 0.788], [1.197, 9.041, 3.091], [2.686, 3.822, 5.954], [4.857, 8.41, 6.417], [5.617, 6.322, 8.22], [9.95, 8.611, 7.635], [7.702, 9.35, 5.513], [6.699, 6.6, 5.566], [5.626, 3.979, 10.503], [10.006, 4.235, 2.231], [0.884, 7.781, 9.658], [1.619, 1.67, 4.646], [9.631, 5.814, 10.052], [9.792, 0.129, 6.445], [6.894, 1.426, 0.216], [0.649, 9.315, 5.953], [5.959, 8.477, 3.607], [3.539, 5.427, 0.629], [6.412, 3.992, 6.242], [1.598, 0.461, 10.666], [3.828, 6.146, 6.231], [3.321, 7.401, 3.997], [4.141, 0.316, 9.03], [9.576, 3.016, 7.36], [8.378, 10.745, 8.841], [3.145, 9.895, 4.927], [8.899, 5.791, 6.913], [7.635, 1.435, 6.069], [4.275, 10.425, 0.484], [0.547, 4.391, 4.583], [10.586, 8.849, 1.151], [9.395, 9.824, 3.773], [9.186, 3.141, 9.946], [10.558, 1.252, 8.842], [8.889, 5.328, 4.253], [0.52, 5.912, 0.668], [9.49, 0.134, 0.226], [7.685, 4.621, 8.72], [2.665, 4.392, 3.029], [3.075, 5.972, 9.191], [3.429, 0.422, 2.729], [4.824, 1.777, 4.62], [1.81, 10.337, 8.189], [2.704, 3.061, 10.347], [9.916, 2.433, 4.813], [8.663, 8.393, 10.373], [0.306, 2.752, 0.675], [2.153, 7.713, 7.291], [4.024, 8.687, 9.217], [0.328, 4.029, 9.463], [7.786, 9.837, 1.668], [8.871, 6.588, 1.634], [1.967, 1.893, 8.164], [0.57, 0.418, 2.213], [6.208, 9.834, 9.996], [4.827, 2.977, 1.922], [4.629, 5.364, 4.087], [9.908, 7.57, 5.062], [3.629, 0.775, 6.622], [7.452, 3.294, 3.426], [0.132, 5.047, 7.072], [9.209, 1.268, 2.675]], "Si": [[4.619, 10.036, 9.953], [2.884, 0.559, 8.026]], "Ta": [[10.365, 5.764, 5.375], [10.148, 4.276, 0.318], [0.947, 1.983, 9.933], [6.946, 5.455, 7.104], [7.23, 2.976, 10.224], [9.703, 4.626, 8.423], [7.984, 10.096, 10.601], [3.27, 0.78, 4.59], [8.248, 1.853, 4.246], [5.116, 7.301, 4.833], [9.957, 10.538, 1.983], [4.057, 7.342, 7.772], [8.075, 5.009, 2.544], [4.432, 4.702, 2.212], [8.905, 1.185, 7.742], [9.532, 9.274, 5.834], [3.934, 4.212, 9.658], [2.071, 6.631, 10.844], [2.655, 5.209, 4.811], [1.862, 8.534, 4.639], [0.826, 8.768, 8.001]], "Ti": [[9.856, 7.372, 0.351], [7.424, 9.636, 3.606]], "Y": [[0.285, 2.57, 2.996], [0.736, 2.874, 6.352], [2.22, 10.148, 1.349], [5.434, 0.912, 1.901], [5.542, 2.093, 6.742]]}}, "structure_relaxed_by_dft": {"cubic_cell_side_angstrom": 10.978, "positions_angstrom": {"O": [[4.419, 3.412, 8.117], [6.857, 0.348, 3.629], [7.16, 2.045, 8.514], [8.097, 4.103, 0.749], [6.238, 5.492, 2.217], [1.216, 6.606, 5.059], [2.609, 7.994, 0.802], [1.171, 9.034, 3.098], [2.689, 3.781, 5.943], [4.856, 8.381, 6.402], [5.597, 6.289, 8.217], [9.916, 8.598, 7.626], [7.666, 9.339, 5.508], [6.675, 6.575, 5.543], [5.625, 3.961, 10.498], [9.97, 4.217, 2.247], [0.877, 7.754, 9.643], [1.606, 1.641, 4.656], [9.604, 5.826, 10.049], [9.786, 0.146, 6.399], [6.923, 1.379, 0.183], [0.644, 9.311, 5.951], [5.939, 8.455, 3.577], [3.526, 5.395, 0.616], [6.424, 3.971, 6.229], [1.609, 0.459, 10.646], [3.808, 6.126, 6.214], [3.303, 7.373, 3.967], [4.144, 0.335, 9.016], [9.547, 3.035, 7.344], [8.383, 10.742, 8.824], [3.158, 9.861, 4.913], [8.884, 5.797, 6.91], [7.617, 1.421, 6.053], [4.268, 10.391, 0.478], [0.563, 4.376, 4.582], [10.595, 8.845, 1.126], [9.369, 9.797, 3.77], [9.198, 3.149, 9.922], [10.548, 1.274, 8.804], [8.862, 5.326, 4.252], [0.513, 5.887, 0.694], [9.511, 0.151, 0.234], [7.672, 4.607, 8.719], [2.651, 4.346, 3.011], [3.058, 5.961, 9.169], [3.439, 0.417, 2.72], [4.822, 1.783, 4.62], [1.814, 10.323, 8.181], [2.701, 3.05, 10.325], [9.884, 2.457, 4.815], [8.633, 8.417, 10.365], [0.306, 2.751, 0.683], [2.143, 7.705, 7.262], [4.007, 8.672, 9.191], [0.347, 4.056, 9.468], [7.771, 9.841, 1.662], [8.844, 6.593, 1.636], [1.965, 1.905, 8.154], [0.59, 0.428, 2.222], [6.204, 9.833, 9.945], [4.836, 2.951, 1.91], [4.604, 5.329, 4.084], [9.892, 7.561, 5.057], [3.612, 0.756, 6.606], [7.424, 3.294, 3.404], [0.147, 5.041, 7.067], [9.194, 1.265, 2.672]], "Si": [[4.614, 10.017, 9.923], [2.878, 0.569, 8.02]], "Ta": [[10.343, 5.759, 5.372], [10.139, 4.287, 0.335], [0.948, 1.99, 9.929], [6.936, 5.444, 7.093], [7.239, 2.985, 10.206], [9.699, 4.63, 8.418], [7.958, 10.143, 10.599], [3.271, 0.777, 4.584], [8.227, 1.853, 4.232], [5.091, 7.275, 4.811], [9.963, 10.515, 1.989], [4.035, 7.314, 7.754], [8.05, 5.007, 2.545], [4.425, 4.677, 2.201], [8.885, 1.199, 7.714], [9.504, 9.271, 5.829], [3.932, 4.214, 9.647], [2.052, 6.612, 10.825], [2.633, 5.173, 4.796], [1.854, 8.511, 4.64], [0.816, 8.762, 7.985]], "Ti": [[9.805, 7.385, 0.335], [7.4, 9.609, 3.606]], "Y": [[0.298, 2.567, 3.006], [0.726, 2.847, 6.354], [2.222, 10.118, 1.348], [5.44, 0.889, 1.884], [5.533, 2.08, 6.732]]}}, "run_times": ["melt and quench on the learned potential PET-MAD-S 1.6 (with VASP's single points, to correct its pressure), 6 runs (98 to 101 atoms): 6,809 to 7,382 s each on 4 vCPUs (AMD EPYC).", "r²SCAN+rVV10 relaxation in VASP, 6 runs (98 to 101 atoms): 504 to 2,562 s each on 16 vCPUs (AMD EPYC, Intel Xeon).", "r²SCAN response to a field in VASP, 4 runs (98 atoms): 1,586 to 3,509 s each on 16 vCPUs (AMD EPYC, Intel Xeon).", "r²SCAN+rVV10 force constants in VASP, 4 runs (98 atoms): 645 to 1,247 s each on 16 vCPUs (AMD EPYC).", "r²SCAN+rVV10 elastic constants in VASP, 6 runs (98 to 101 atoms): 1,203 to 1,482 s each on 16 vCPUs (AMD EPYC).", "HSE06 levels in VASP, 4 runs (98 atoms): 343 to 770 s each on 16 vCPUs (AMD EPYC).", "r²SCAN optical spectrum in VASP, 4 runs (98 atoms): 670 to 1,085 s each on 16 vCPUs (AMD EPYC, Intel Xeon)."]}